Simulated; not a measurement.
{"formula": "MnGaGe", "space_group": "P4/nmm", "property": "dilute substitutional solute", "of": {"solute": "Sb"}, "method": {"name": "r²SCAN supercell, relaxed in a fixed cell and corrected for its strain", "program": "dft", "known_error": "In pure non-magnetic metals, plain r²SCAN missed 22 measured heats of solution by 0.13 eV on average and up to 0.5, 32 changes of volume by 0.6 Å³ and up to 3.8, with transition metals' the worst, and 18 bindings with a vacancy by 0.07 eV and up to 0.2, and all three heats at saturation were 0.3 to 0.7 eV too high; no compound was checked; no magnet was checked in this functional."}, "notes": ["One atom of Sb took the place of one of Ge or Ga or Mn in an antiferromagnetic supercell of 48 atoms that repeats every 10.0 Å, and the atoms were relaxed in the fixed cell. Each of three unlike sites was calculated.", "The remaining notes are on the crystal's structure and ground state.", "r²SCAN can give a metal moments that are too large, or that the real one lacks, and can choose the wrong order.", "r²SCAN's large moments on Mn made several metals' volumes over 5% too large in our tests."], "values": {"replaces": "Ge", "heat_of_solution_from_its_element_eV": 0.25, "chemical_potential_of_the_replaced_atom_for_that_heat_from_its_element_eV": 0.0, "heat_of_solution_at_saturation_eV": 0.56, "change_of_volume_Å3_per_solute_atom": 10.5}, "structure": {"origin_choice": 2, "cell": {"a": 4.055, "c": 5.904}, "sites": [["Mn", "2a", 0.75, 0.25, 0], ["Ga", "2c", 0.25, 0.25, 0.2995], ["Ge", "2c", 0.25, 0.25, 0.7227]], "relaxed_in": "r²SCAN", "starting_structure": "a calculated one from the Materials Project"}, "ground_state": {"method": "r²SCAN", "program": "dft", "energy_above_hull_meV_per_atom": 41, "magnetic_order": "antiferromagnetic"}, "notes_on_the_results": {"notes": ["Its heat of solution on Ge is 0.25 eV, counted from rhombohedral Sb (space group R-3m). By these energies the host lies above a mixture of other phases, and so can't grow in equilibrium. The conditions that those would set stand in for its growth, and of them the one that favours the solute most is taken, with a chemical potential, counted from the element at 0 K, of 0.00 eV for Ge, in equilibrium with elemental Ge. The heat would be 0.61 eV on Ga and 2.14 eV on Mn, in the growth that favours each. So those differences needn't be site preferences. The Sb prefers the site of Ge to that of Ga by 0.45 eV where the host is grown poorest in Ge or Mn, and the site of Ge to that of Ga by 0.36 eV where it is poorest in Ga. At saturation the heat on Ge is 0.56 eV, with chemical potentials, counted from the elements at 0 K, of −0.31 eV for Sb and 0.00 eV for Ge, in equilibrium with elemental Ge, solid MnGa from the Materials Project, solid GaSb from the Materials Project and solid Mn₅Ge₃ from the Materials Project. The higher the heat at saturation, the less dissolves. The host lies 41 meV per atom above its competing phases of other formulas, and is taken as level with them for the chemical potentials, which is a convention: setting them by the host and some of those phases could move a heat by many times that much.", "With the Sb on Ge, relaxing moves the nearest atoms: 5 Ga by 0.09 to 0.20 Å outwards; 4 Mn by 0.05 Å outwards. The Sb ends 0.09 Å off the site, and as nearest neighbours has 5 Ga at 2.62 to 2.96 Å and 4 Mn at 2.71 Å. By the cell's stress and the host's bulk modulus, each atom of Sb would swell the crystal by 10.5 Å³, or 65% of a mean atom's volume. For the fixed cell's strain, 0.02 eV has been taken off its energy there. For a large misfit, larger cells changed the heats by up to 0.2 eV in our three tests, and may change them by more. The Sb has next to no moment.", "On Ga the Sb would change the volume by +11.5 Å³, and has 5 Ge at 2.66 to 2.97 Å and 4 Mn at 2.73 Å. On Mn it would change the volume by +21.0 Å³, and has 4 Mn at 2.80 Å, 4 Ge at 2.90 Å and 4 Ga at 2.93 Å.", "No site between the atoms was calculated. Each cell was relaxed again after the Sb had been pushed 0.3 Å off its place, so that no symmetry could hold it. That gained no more than 0.02 eV. A lower form may still have been missed. Zero-point motion and the entropy of vibrations are left out."]}, "run_times": {"this_property": ["Choice of a supercell: 3 s on 16 vCPUs (AMD EPYC).", "r²SCAN single point (6 atoms, 1,536 k-points, spin-polarised): 45 s on 4 vCPUs (AMD EPYC).", "r²SCAN single point, 2 runs (6 atoms, 1,536 k-points, spin-polarised): 36 to 40 s each on 4 vCPUs (AMD EPYC).", "r²SCAN single point, 3 runs (48 atoms, 192 k-points, spin-polarised): 2.4 to 4.1 min each on 16 vCPUs (AMD EPYC), summing to 10 min.", "r²SCAN relaxation in a fixed cell, 9 runs (48 atoms, 3×3×3 k-mesh, spin-polarised): from 57 s (6 steps) to 2.6 min (5 steps) on 16 vCPUs (AMD EPYC), summing to 14 min.", "Together these used 6.7 vCPU-hours.", "Its runs, timed or not, include those on the perfect crystal, but not any shared ones behind its elements' energies and its competing phases."]}}